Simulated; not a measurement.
{"material": "amorphous SiO₂/largely crystalline HfO₂ with an oxide layer of 75% Y and 25% Mo", "family": "dipole layers between amorphous silica and largely crystalline hafnia", "design": {"dopant": "Y", "codopant": "Mo", "share": 25}, "added_cations_1e14_per_cm2": {"Mo": 1.81, "Y": 5.44}, "method": "Learned potentials made this structure. NEP89 quenched the two films, and PET-MAD relaxed them, and then, with every mass set to 25 u, melted the middle of the stack at 5000 K, held it at 3200 K for 4.5 ps, cooled it to 1400 K in 9 ps and then to 100 K, and relaxed it. r²SCAN at 500 eV (PAW, Γ point, dipole correction) then relaxed it for up to 12 steps, towards 0.12 eV/Å. Atoms tagged 0 stayed where the potentials put them, and those tagged 2 moved as one body. The undoped stacks' and crystalline oxides' values were calculated beforehand in the DFT code, with the same PAW files. A threshold shift is the vacuum step of a blank, which is the same stack with a layer of HfO₂, less this stack's.", "check_against_measurements": "This method missed its check: for six elements, differences between mean shifts were 0.32 V off, where 0.25 was allowed and predicting no change gives 0.44. That supports a large change's direction, and not its size. The other quantities are unchecked. No measured shift was compared for Mo. Measured with Y alone, in other stacks: −0.14 V for 0.1 nm of its oxide, and −0.22 V for 0.7 nm (Zheng et al., IEEE Transactions on Electron Devices, 2022).", "limits": "There is no silicon channel, gate metal or fixed charge, and the layer was put at the interface by hand. The potentials have no explicit long-range electrostatics. PET-MAD's energies favour large dipoles more than r²SCAN's do, so it probably exaggerates differences between layers. The slab's free faces can set its gap. The melt's height is fixed by an assumed volume for each oxide, which the added thickness mostly repeats.", "note": "This is one small glass. Its step scatters from glass to glass by 0.6 to 1.2 V, depending on the layer, so only the mean of many is a prediction. A state's shares are as the DFT code divides it among the atoms, and another division would give other shares.", "zero_of_the_shifts": "The blank only adds HfO₂ to HfO₂, which should shift nothing, yet its vacuum step lies 0.26 ± 0.05 V from that of the stack with no layer, for an unknown cause. So the zero of these shifts is unsure by about that much, and those from the blank were mostly more negative than the measured ones.", "threshold_shift_of_all_cells_V": {"mean": -0.419, "standard_error": 0.08, "cells": 128, "mean_from_the_stack_with_no_layer": -0.154}, "r2SCAN": {"vacuum_step_hafnia_less_silica_eV": -0.453, "slab_gap_eV": 2.784, "highest_filled_state_shares": {"O": 0.95, "Si": 0.0, "Hf": 0.05, "Y": 0.0, "Mo": 0.0}, "lowest_empty_state_shares": {"O": 0.41, "Si": 0.0, "Hf": 0.02, "Y": 0.02, "Mo": 0.55}, "threshold_shift_V": -0.321, "largest_force_left_eV_per_angstrom": 0.116, "dopants": {"Mo": {"effective_coordination_number": 4.0, "oxygen_bond_angstrom": 1.796, "share_of_its_oxygens_on_Si": 0.12, "share_of_its_oxygens_on_Hf": 0.38}, "Y": {"effective_coordination_number": 5.03, "oxygen_bond_angstrom": 2.26, "share_of_its_oxygens_on_Si": 0.54, "share_of_its_oxygens_on_Hf": 0.36}}, "Si_O_Si_bridges": 39, "oxygens_on_one_Si": 17, "O_O_bonds": 0}, "structure_from_the_learned_potentials": {"cell_angstrom": [10.5, 10.5, 30.0], "elements": "O O O O O O Si O O O O Si O Si O O O O O O Si Si O O O Si O O Si Si O O Si O O O Si Si O O O Si O Si O Si O O O O O Si Si Si O O Si Si O Si O Si O Si O O O Si O O O Si O O O Hf O O O Hf Hf Hf O O O Hf Hf O O O O O O O O O O O Hf O O Hf O Hf O Hf O O Hf Hf O O Hf O O Hf Hf Hf O O O O O Hf Hf Hf O O O O O O Hf O O O Hf Hf O O Hf Hf O O O Y O O Y O O O O O Y O O O Mo Mo Y O O Y O Y O", "tags": "10001101011011010100010001101011110100110100101110011000110110110010001012112222121121221212222111111221211221212112211222212111121221121112221211111111111111111111111", "positions_angstrom": [[0.276, 4.139, 13.521], [0.661, 9.747, 8.343], [6.392, 0.08, 6.079], [7.056, 6.276, 7.968], [9.932, 8.121, 13.17], [8.436, 2.136, 9.65], [3.548, 4.322, 8.59], [8.97, 7.732, 15.6], [1.014, 5.761, 5.72], [1.299, 9.75, 10.997], [4.653, 6.257, 15.05], [2.032, 4.522, 6.019], [2.47, 5.908, 12.274], [7.472, 8.73, 9.822], [0.21, 8.219, 6.225], [7.558, 9.642, 11.22], [8.786, 9.761, 7.068], [3.119, 5.312, 9.816], [6.623, 9.384, 8.493], [3.448, 2.837, 9.238], [7.683, 5.137, 8.899], [4.645, 7.449, 16.166], [4.848, 4.446, 7.621], [6.923, 8.059, 6.143], [3.56, 4.6, 5.368], [1.843, 5.51, 10.877], [2.461, 3.206, 15.316], [0.083, 6.417, 8.132], [1.644, 10.065, 9.546], [8.781, 2.547, 8.093], [9.025, 8.231, 9.471], [8.874, 0.518, 14.14], [1.945, 8.56, 15.522], [1.11, 8.916, 16.874], [0.452, 0.403, 5.965], [8.883, 3.541, 11.764], [10.4, 6.648, 6.522], [6.131, 1.59, 6.646], [0.954, 4.114, 11.002], [7.369, 7.72, 13.284], [1.228, 3.154, 5.57], [10.499, 3.307, 12.077], [7.602, 1.926, 7.205], [0.953, 1.858, 6.532], [0.759, 6.717, 10.477], [5.069, 4.354, 6.014], [8.786, 5.766, 9.925], [1.72, 6.943, 15.329], [6.438, 2.476, 11.685], [2.431, 1.623, 7.141], [10.278, 2.245, 7.586], [6.609, 8.486, 12.055], [5.422, 2.733, 12.961], [3.51, 1.493, 8.333], [5.62, 2.829, 5.694], [5.017, 1.381, 7.799], [9.929, 6.83, 9.56], [7.66, 3.07, 10.797], [8.871, 6.285, 6.035], [9.711, 4.506, 14.698], [8.704, 5.68, 14.136], [7.275, 6.494, 6.377], [6.836, 4.213, 9.922], [8.812, 7.376, 14.006], [2.263, 4.556, 7.631], [8.531, 4.134, 7.961], [6.55, 7.61, 10.616], [10.399, 9.663, 6.898], [6.222, 5.468, 5.622], [3.064, 0.186, 9.142], [3.61, 8.677, 15.741], [7.186, 9.444, 6.958], [1.857, 9.617, 14.265], [4.035, 10.284, 24.62], [9.278, 1.465, 18.901], [9.312, 7.895, 20.478], [9.271, 2.638, 22.619], [7.531, 7.844, 24.575], [7.537, 10.287, 24.623], [5.782, 3.885, 24.203], [3.806, 5.61, 19.078], [7.534, 1.227, 23.098], [0.563, 1.463, 20.963], [7.588, 1.456, 20.991], [4.032, 2.591, 24.57], [4.106, 0.603, 19.092], [4.037, 6.472, 23.097], [9.284, 0.108, 22.809], [6.552, 2.675, 14.234], [4.031, 5.035, 24.628], [1.986, 6.699, 18.969], [2.277, 2.631, 22.617], [0.537, 5.031, 24.632], [9.279, 7.885, 22.617], [5.786, 0.108, 22.805], [7.578, 6.638, 20.954], [3.782, 4.094, 20.584], [4.076, 7.068, 20.676], [9.341, 2.842, 20.475], [5.666, 4.674, 19.104], [9.179, 6.914, 18.637], [5.786, 9.137, 24.195], [5.78, 2.635, 22.614], [9.55, 2.843, 17.118], [7.532, 5.036, 24.632], [5.709, 3.087, 20.51], [6.254, 0.15, 14.932], [0.527, 2.589, 24.573], [9.281, 3.886, 24.207], [7.454, 0.338, 19.269], [5.786, 5.356, 22.813], [4.096, 1.487, 20.938], [7.534, 6.475, 23.102], [7.366, 5.604, 16.966], [6.058, 8.193, 16.144], [2.288, 9.134, 24.195], [0.538, 6.469, 23.1], [7.696, 7.824, 17.16], [7.884, 1.519, 16.734], [2.293, 7.88, 22.61], [7.526, 2.593, 24.575], [4.041, 7.842, 24.568], [9.285, 5.359, 22.82], [2.025, 8.034, 20.424], [4.034, 1.222, 23.095], [7.568, 5.388, 19.067], [0.462, 6.84, 21.083], [8.233, 9.543, 17.95], [9.09, 4.037, 18.635], [0.542, 7.84, 24.567], [2.652, 4.276, 17.959], [2.286, 5.353, 22.81], [9.285, 9.138, 24.2], [10.414, 4.776, 16.149], [6.521, 7.236, 18.802], [0.535, 10.28, 24.626], [6.029, 8.098, 20.478], [2.075, 2.921, 20.582], [0.491, 4.006, 20.48], [2.282, 0.105, 22.806], [0.533, 1.221, 23.1], [2.283, 3.885, 24.203], [3.767, 1.09, 17.001], [5.787, 7.884, 22.61], [5.212, 9.016, 12.587], [0.157, 10.146, 12.888], [8.795, 3.226, 15.16], [7.563, 3.971, 20.636], [0.54, 6.638, 17.285], [4.77, 3.539, 16.519], [7.762, 9.26, 20.62], [2.443, 1.892, 18.873], [0.281, 9.105, 19.917], [4.865, 4.197, 13.357], [0.807, 0.237, 18.498], [4.211, 6.768, 17.534], [0.313, 1.756, 12.229], [0.69, 1.892, 16.98], [7.56, 1.279, 14.997], [3.173, 2.848, 16.866], [2.894, 5.196, 14.134], [4.371, 1.557, 13.11], [5.893, 1.778, 18.974], [4.195, 10.158, 14.001], [5.583, 9.742, 19.406], [6.294, 4.765, 15.271], [2.746, 9.676, 19.442]]}, "structure_after_r2SCAN": {"cell_angstrom": [10.5, 10.5, 30.0], "elements": "O O O O O O Si O O O O Si O Si O O O O O O Si Si O O O Si O O Si Si O O Si O O O Si Si O O O Si O Si O Si O O O O O Si Si Si O O Si Si O Si O Si O Si O O O Si O O O Si O O O Hf O O O Hf Hf Hf O O O Hf Hf O O O O O O O O O O O Hf O O Hf O Hf O Hf O O Hf Hf O O Hf O O Hf Hf Hf O O O O O Hf Hf Hf O O O O O O Hf O O O Hf Hf O O Hf Hf O O O Y O O Y O O O O O Y O O O Mo Mo Y O O Y O Y O", "tags": "10001101011011010100010001101011110100110100101110011000110110110010001012112222121121221212222111111221211221212112211222212111121221121112221211111111111111111111111", "positions_angstrom": [[0.438, 4.024, 13.281], [0.661, 9.747, 8.343], [6.392, 0.08, 6.079], [7.056, 6.276, 7.968], [10.062, 8.213, 12.851], [8.46, 2.08, 9.614], [3.548, 4.322, 8.59], [9.282, 7.787, 15.316], [1.014, 5.761, 5.72], [1.41, 9.58, 10.961], [4.987, 6.41, 14.717], [2.032, 4.522, 6.019], [2.46, 5.91, 12.184], [7.463, 8.742, 9.812], [0.21, 8.219, 6.225], [7.541, 9.674, 11.18], [8.786, 9.761, 7.068], [3.159, 5.375, 9.762], [6.623, 9.384, 8.493], [3.448, 2.837, 9.238], [7.683, 5.137, 8.899], [4.978, 7.519, 15.908], [4.848, 4.446, 7.621], [6.923, 8.059, 6.143], [3.56, 4.6, 5.368], [1.843, 5.546, 10.781], [2.691, 3.309, 15.049], [0.083, 6.417, 8.132], [1.676, 10.014, 9.53], [8.781, 2.547, 8.093], [9.002, 8.237, 9.434], [9.146, 0.661, 13.992], [2.191, 8.565, 15.41], [1.324, 8.904, 16.729], [0.452, 0.403, 5.965], [8.948, 3.502, 11.669], [10.4, 6.648, 6.522], [6.131, 1.59, 6.646], [0.96, 4.148, 10.758], [7.511, 7.713, 13.182], [1.228, 3.154, 5.57], [10.593, 3.266, 11.84], [7.602, 1.926, 7.205], [0.953, 1.858, 6.532], [0.76, 6.757, 10.439], [5.069, 4.354, 6.014], [8.779, 5.782, 9.919], [1.994, 6.961, 15.164], [6.5, 2.37, 11.578], [2.431, 1.623, 7.141], [10.278, 2.245, 7.586], [6.644, 8.512, 12.049], [5.533, 2.772, 12.845], [3.51, 1.493, 8.333], [5.62, 2.829, 5.694], [5.017, 1.381, 7.799], [9.917, 6.852, 9.552], [7.706, 3.024, 10.739], [8.871, 6.285, 6.035], [9.934, 4.54, 14.428], [8.983, 5.736, 13.841], [7.275, 6.494, 6.377], [6.859, 4.184, 9.907], [9.028, 7.425, 13.75], [2.263, 4.556, 7.631], [8.531, 4.134, 7.961], [6.543, 7.628, 10.614], [10.399, 9.663, 6.898], [6.222, 5.468, 5.622], [3.064, 0.186, 9.142], [3.842, 8.702, 15.671], [7.186, 9.444, 6.958], [2.08, 9.654, 14.192], [4.395, 10.421, 24.266], [9.618, 1.612, 18.607], [9.665, 8.047, 20.153], [9.632, 2.775, 22.264], [7.891, 7.981, 24.22], [7.897, 10.424, 24.268], [6.142, 4.022, 23.848], [4.15, 5.672, 18.805], [7.894, 1.364, 22.743], [0.936, 1.585, 20.598], [7.879, 1.604, 20.629], [4.393, 2.728, 24.215], [4.458, 0.684, 18.699], [4.398, 6.609, 22.742], [9.644, 0.245, 22.454], [6.717, 2.752, 14.058], [4.392, 5.172, 24.274], [2.377, 6.797, 18.658], [2.638, 2.768, 22.263], [0.898, 5.168, 24.278], [9.639, 8.022, 22.262], [6.146, 0.246, 22.451], [7.934, 6.777, 20.612], [4.156, 4.17, 20.279], [4.438, 7.176, 20.354], [9.733, 3.002, 20.148], [6.031, 4.755, 18.796], [9.498, 7.047, 18.322], [6.147, 9.274, 23.84], [6.14, 2.772, 22.26], [9.837, 2.916, 16.846], [7.892, 5.173, 24.278], [6.1, 3.165, 20.164], [6.535, 0.25, 14.772], [0.888, 2.726, 24.218], [9.641, 4.023, 23.852], [7.792, 0.478, 18.914], [6.146, 5.493, 22.458], [4.434, 1.56, 20.559], [7.894, 6.612, 22.748], [7.692, 5.717, 16.65], [6.35, 8.341, 15.902], [2.648, 9.271, 23.841], [0.898, 6.606, 22.745], [8.028, 7.965, 16.869], [8.116, 1.641, 16.562], [2.654, 8.018, 22.256], [7.887, 2.73, 24.221], [4.401, 7.979, 24.214], [9.646, 5.496, 22.466], [2.385, 8.15, 20.09], [4.394, 1.36, 22.74], [7.909, 5.507, 18.754], [0.808, 6.958, 20.721], [8.622, 9.674, 17.624], [9.5, 4.21, 18.32], [0.903, 7.977, 24.212], [2.942, 4.36, 17.678], [2.646, 5.49, 22.455], [9.645, 9.275, 23.846], [10.704, 4.786, 15.839], [6.86, 7.348, 18.481], [0.896, 10.418, 24.271], [6.384, 8.232, 20.137], [2.463, 2.995, 20.216], [0.903, 4.122, 20.127], [2.642, 0.242, 22.452], [0.893, 1.358, 22.745], [2.644, 4.022, 23.848], [4.081, 1.152, 16.558], [6.147, 8.021, 22.256], [5.292, 9.048, 12.673], [0.402, 10.198, 12.822], [8.938, 3.339, 14.944], [7.944, 4.097, 20.304], [0.832, 6.557, 17.103], [5.038, 3.677, 16.198], [8.105, 9.405, 20.271], [2.814, 1.981, 18.46], [0.646, 9.246, 19.65], [5.065, 4.286, 13.111], [1.124, 0.306, 18.176], [4.64, 6.707, 17.224], [0.447, 1.718, 11.873], [0.928, 1.911, 16.624], [7.804, 1.411, 14.818], [3.472, 2.937, 16.56], [3.193, 5.289, 13.973], [4.436, 1.657, 13.066], [6.214, 1.89, 18.592], [4.378, 10.321, 14.084], [5.938, 9.85, 19.03], [6.62, 4.911, 14.968], [3.1, 9.771, 19.065]]}, "run_times": ["melt and quench of 2 cells with the learned potential PET-MAD, 64 runs (167 atoms): 3,238 to 5,527 s each on 4 vCPUs (AMD EPYC, Intel Xeon).", "r²SCAN relaxation, 128 runs (167 atoms): 131 to 953 s each on 16 vCPUs (AMD EPYC, Intel Xeon).", "HSE06 single point, 4 runs (167 atoms): 482 to 805 s each on 16 vCPUs (AMD EPYC, Intel Xeon)."]}